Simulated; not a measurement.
{"formula": "TaVP4", "space_group": "Cm", "property": "optical response and colour of a metal", "method": {"name": "r²SCAN", "program": "dft", "known_error": "In our tests on 21 metals, its reflectance near 633 nm missed the measured one by 4 percentage points in the median, but by 19 to 28 in copper, TiN and AuAl₂, and in an earlier test by 38 in VN."}, "notes": ["The spectrum is that of independent particles, without local fields or spin–orbit coupling. The free electrons' damping isn't calculated, but taken as 0.1 eV. The transitions between bands are smeared by 0.1 eV, and their lifetimes, which would smooth peaks and dips, are left out.", "A reflectance is a flat surface's at normal incidence, and the colour is that of its mirror reflection in daylight. They and ε are means over polarisations. The film is free-standing and has that mean ε, and the sunlight is AM1.5G. The sphere is far smaller than the wavelength, and a value for a range is a mean over photon energy."], "structure": {"cell": {"a": 8.641, "b": 3.205, "c": 7.362, "beta": 119.24}, "sites": [["Ta", "2a", 0, 0, 0], ["V", "2a", 0.3162, 0, 0.3992], ["P", "2a", 0.0138, 0, 0.6598], ["P", "2a", 0.2891, 0, 0.7146], ["P", "2a", 0.5641, 0, 0.307], ["P", "2a", 0.7625, 0, 0.1128]], "relaxed_in": "r²SCAN", "starting_structure": "a calculated one from the Open Quantum Materials Database"}, "values": {"unscreened_plasma_energy_of_free_electrons_eV": null, "polarisation_of_plasmon_and_onset": "none, as they are those of the mean ε", "lowest_plasmon_eV": null, "interband_onset_eV": null, "reflectance_percent": {"450 nm": 47, "550 nm": 47, "633 nm": 48, "650 nm": 48}, "permittivity_at_633_nm": {"ε1": 18, "ε2": 18}, "interband_ε2": {"0.5 eV": 18, "0.75 eV": 20, "1 eV": 17, "1.25 eV": 14, "1.5 eV": 14, "2 eV": 18, "3 eV": 19, "5 eV": 18}, "colour_CIELAB": {"L*": 74, "a*": 1, "b*": 0, "C*": 1}, "sunlight_absorbed_by_an_opaque_piece_percent": 52, "daylight_through_a_10_nm_film_percent": 22, "width_of_hyperbolic_range_eV": 0.0, "absorption_of_a_small_sphere_in_water_um2_per_um3": {"400 to 700 nm": 7.0, "700 to 1350 nm": 2.7}, "mean_interband_ε2_from_800_to_2500_nm": 16}, "ground_state": {"method": "r²SCAN", "program": "dft", "energy_above_hull_meV_per_atom": 23, "magnetic_order": "none"}, "notes_on_the_results": {"notes": ["In this method it is a semimetal, whose few free carriers depend on how the Fermi level is smeared. Their plasma energy comes out about 1.1 eV (1.5 nearly perpendicular to the ab plane, 1.0 along b and 0.7 at 3° from a), which is too rough to count as a value, and the plasmon gets none either.", "Up to 8 eV, the mean ε₂ of the transitions between bands has a local peak of 22 at 4.0 eV. It is already over 1 at 0.3 eV, the lowest energy that is looked at, so no onset is given.", "At 633 nm, depending on the polarisation, the reflectance runs from 46 to 49%, a contrast of 3 points.", "The absorption of a small sphere of it in water has no strong, clear peak between 0.5 and 5 eV, but rises to 29 μm² per μm³ by 5 eV. The sphere's plasmon needs ε₁ near −3.5 and a small ε₂.", "From 4.39 eV to 4.99 eV, ε₁ is negative for one polarisation and positive for another. But to count as hyperbolic it has to be larger in size than ε₂ in both, and no such range is 0.05 eV wide. Within that stretch it comes nearest at 4.56 eV, where ε is −2.3 + 22i at 17° from a and 4.3 + 19i at 13° from c."]}, "run_times": {"this_property": ["r²SCAN single point with independent-particle optics (6 atoms, 800 k-points, 62 bands, k·p interpolation between the k-points): 75 s on 4 vCPUs (AMD EPYC)."]}}